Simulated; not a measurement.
{"material": "amorphous SiO₂/largely crystalline HfO₂ with an oxide layer of La, at 3.6×10¹⁴ cations/cm²", "family": "thinner and thicker dipole layers between amorphous silica and largely crystalline hafnia", "design": {"dopant": "La", "codopant": null, "share": 50, "cations": 4}, "added_cations_1e14_per_cm2": {"La": 3.63}, "method": "Learned potentials made this structure. NEP89 quenched the two films, and PET-MAD relaxed them, and then, with every mass set to 25 u, melted the middle of the stack at 5000 K, held it at 3200 K for 4.5 ps, cooled it to 1400 K in 9 ps and then to 100 K, and relaxed it. r²SCAN at 500 eV (PAW, Γ point, dipole correction) then relaxed it for up to 12 steps, towards 0.12 eV/Å. Atoms tagged 0 stayed where the potentials put them, and those tagged 2 moved as one body. The undoped stacks' and crystalline oxides' values were calculated beforehand in the DFT code, with the same PAW files. A threshold shift is the vacuum step of a blank, which is the same stack with a layer of HfO₂, less this stack's. The blank's layer has as many cations as this one. What HSE06 adds to the blank is taken from a blank with eight. No cell was tested for whether bonds still join the silica to the hafnia.", "check_against_measurements": "At this dose the method failed its check. With La, Al and Y, mean shifts from the blank were 0.165 V off, where predicting no shift gives 0.166, though the three came out in the measured order. From the stack with no layer, which wasn't the check's zero, they were 0.05 V off. The measured values were interpolated or scaled from other doses, and the other elements and quantities are unchecked at this one. Measured with La alone, in other stacks: −55 mV for each 10¹⁴/cm² (Suarez-Segovia et al., IEEE Electron Device Letters), and −0.35 V from a cap of unknown dose (Sato et al., VLSI Symposium 2008).", "limits": "There is no silicon channel, gate metal or fixed charge, and the layer was put at the interface by hand. The potentials have no explicit long-range electrostatics. PET-MAD's energies favour large dipoles more than r²SCAN's do, so it probably exaggerates differences between layers. The slab's free faces can set its gap. The melt's height is fixed by an assumed volume for each oxide, which the added thickness mostly repeats.", "note": "This is one small glass. Its step scatters from glass to glass by 0.6 to 1.2 V, depending on the layer, so only the mean of many is a prediction. A state's shares are as the DFT code divides it among the atoms, and another division would give other shares.", "zero_of_the_shifts": "The blank only adds HfO₂ to HfO₂, which should shift nothing, yet its vacuum step lies 0.21 ± 0.05 V from that of the stack with no layer, for an unknown cause. So the zero of these shifts is unsure by about that much, and those from the blank were mostly more negative than the measured ones.", "threshold_shift_of_all_cells_V": {"mean": -0.358, "standard_error": 0.069, "cells": 128, "mean_from_the_stack_with_no_layer": -0.145}, "r2SCAN": {"vacuum_step_hafnia_less_silica_eV": -0.968, "slab_gap_eV": 3.948, "highest_filled_state_shares": {"O": 0.95, "Si": 0.01, "Hf": 0.04, "La": 0.01}, "lowest_empty_state_shares": {"O": 0.41, "Si": 0.0, "Hf": 0.58, "La": 0.01}, "threshold_shift_V": -0.221, "largest_force_left_eV_per_angstrom": 0.071, "dopants": {"La": {"effective_coordination_number": 5.23, "oxygen_bond_angstrom": 2.435, "share_of_its_oxygens_on_Si": 0.52, "share_of_its_oxygens_on_Hf": 0.62}}, "Si_O_Si_bridges": 43, "oxygens_on_one_Si": 11, "O_O_bonds": 0}, "structure_from_the_learned_potentials": {"cell_angstrom": [10.5, 10.5, 28.0], "elements": "O O Si O O O O O O O Si O O O Si Si O O Si Si O O Si Si O O Si O Si Si O Si Si Si Si Si O Si Si O Si O Si O O O O O Si O O O O O O Si O O O O O O O Si O O Si O O O O O O Hf Hf Hf O O O Hf O O O O O Hf O O O Hf Hf Hf O O O Hf O O O O O Hf O O O O O O O Hf O O O O Hf O Hf O O Hf Hf O O O Hf O O O O O Hf O Hf Hf Hf Hf O Hf O O O Hf O Hf O O O La O La O La O La", "tags": "1010001011010010111101101000001110001111111110101111000010000010000101112211222121112211111212222121121221212212111112122111222222211112111222211111111111", "positions_angstrom": [[8.867, 9.094, 10.038], [10.096, 2.97, 6.128], [9.876, 10.309, 10.472], [10.276, 7.886, 8.251], [8.275, 9.634, 7.607], [0.673, 5.413, 7.369], [8.835, 5.777, 10.116], [6.567, 9.819, 5.462], [1.427, 6.441, 9.818], [2.137, 3.316, 13.887], [7.968, 6.648, 6.476], [10.218, 3.37, 11.194], [10.433, 0.871, 7.672], [6.603, 4.826, 8.468], [6.792, 6.852, 12.141], [10.237, 1.318, 6.117], [4.246, 1.861, 13.151], [0.97, 8.746, 13.99], [8.592, 5.558, 14.568], [3.978, 6.024, 12.992], [8.426, 7.992, 5.621], [4.064, 0.778, 10.744], [4.045, 0.467, 12.358], [3.906, 7.888, 8.026], [3.289, 6.272, 11.554], [9.047, 0.356, 5.493], [1.273, 0.52, 8.503], [5.052, 3.951, 6.647], [8.095, 9.594, 5.994], [8.754, 8.41, 8.559], [7.721, 3.457, 10.309], [2.606, 7.349, 10.576], [3.401, 2.072, 9.981], [2.573, 0.771, 5.963], [4.541, 2.48, 7.098], [5.128, 10.182, 6.128], [1.689, 8.28, 11.521], [1.296, 9.431, 12.598], [6.812, 9.668, 12.936], [6.983, 8.441, 11.841], [7.404, 5.033, 9.888], [5.396, 6.845, 13.065], [3.339, 3.185, 12.837], [3.111, 3.15, 11.182], [4.326, 4.461, 13.137], [2.347, 10.496, 7.399], [7.677, 0.504, 12.765], [4.578, 6.407, 7.878], [9.246, 2.92, 9.994], [0.094, 2.029, 17.153], [6.402, 5.881, 10.888], [9.261, 1.263, 10.098], [7.896, 7.128, 8.046], [5.435, 1.147, 6.81], [3.135, 2.264, 6.302], [9.962, 4.317, 7.09], [5.173, 9.941, 12.87], [4.354, 2.448, 8.704], [2.32, 7.533, 7.788], [6.473, 6.124, 6.119], [8.878, 5.3, 6.366], [1.109, 0.936, 5.282], [3.729, 8.139, 9.669], [0.96, 6.769, 8.263], [9.624, 3.639, 8.536], [4.681, 8.892, 7.013], [5.628, 5.337, 7.27], [1.951, 1.758, 9.3], [3.78, 10.468, 5.204], [3.091, 6.554, 14.239], [2.547, 10.442, 12.705], [0.763, 10.018, 9.641], [5.754, 5.646, 20.786], [7.009, 2.144, 22.367], [6.871, 3.954, 16.211], [8.799, 1.037, 17.211], [8.478, 5.648, 20.972], [5.755, 2.144, 20.785], [5.717, 0.395, 22.742], [1.519, 7.405, 15.468], [5.716, 7.401, 22.742], [3.119, 1.918, 17.713], [5.322, 9.038, 17.31], [6.905, 5.239, 14.713], [0.462, 3.896, 22.734], [9.594, 7.396, 21.26], [5.251, 2.825, 16.606], [1.738, 7.67, 18.738], [1.807, 10.289, 18.485], [8.866, 8.613, 15.586], [8.423, 6.078, 17.989], [7.012, 9.143, 22.367], [8.766, 5.055, 16.225], [3.23, 2.147, 20.981], [5.758, 9.141, 20.784], [9.592, 3.896, 21.259], [0.463, 0.396, 22.734], [10.43, 10.226, 12.034], [8.479, 9.145, 20.973], [7.021, 4.613, 18.139], [0.178, 8.448, 16.634], [4.342, 7.399, 21.272], [3.033, 8.344, 16.337], [8.159, 7.394, 22.79], [2.904, 3.896, 22.794], [4.594, 3.889, 19.176], [5.716, 3.898, 22.742], [1.448, 5.736, 16.648], [8.157, 3.896, 22.786], [1.754, 9.145, 22.367], [9.716, 7.291, 19.114], [0.462, 7.396, 22.734], [4.541, 0.115, 19.165], [1.84, 3.875, 18.663], [5.378, 5.739, 18.69], [9.328, 4.299, 13.776], [1.286, 1.847, 18.655], [0.505, 5.64, 20.778], [4.808, 5.575, 16.768], [1.756, 5.644, 22.366], [7.011, 5.646, 22.367], [7.64, 7.322, 16.425], [6.911, 7.222, 18.868], [9.248, 0.146, 15.444], [9.593, 0.397, 21.261], [3.227, 9.149, 20.981], [2.903, 0.397, 22.796], [3.228, 5.648, 20.98], [0.502, 2.144, 20.779], [8.159, 0.395, 22.789], [4.343, 0.397, 21.273], [6.912, 0.95, 18.24], [0.142, 9.06, 18.582], [3.325, 8.937, 18.242], [6.596, 9.36, 18.698], [4.344, 3.899, 21.27], [9.728, 4.679, 18.805], [5.035, 2.008, 18.434], [8.474, 9.451, 17.649], [0.504, 9.141, 20.779], [8.475, 2.145, 20.973], [1.756, 2.146, 22.366], [2.902, 7.396, 22.795], [0.979, 5.623, 18.684], [7.15, 8.954, 14.383], [8.119, 6.328, 12.894], [4.291, 7.385, 19.193], [5.399, 7.508, 15.504], [9.697, 6.87, 14.69], [10.217, 5.5, 11.866], [7.988, 2.373, 15.844], [9.203, 1.881, 13.764], [9.888, 0.482, 19.12], [2.964, 3.837, 16.26]]}, "structure_after_r2SCAN": {"cell_angstrom": [10.5, 10.5, 28.0], "elements": "O O Si O O O O O O O Si O O O Si Si O O Si Si O O Si Si O O Si O Si Si O Si Si Si Si Si O Si Si O Si O Si O O O O O Si O O O O O O Si O O O O O O O Si O O Si O O O O O O Hf Hf Hf O O O Hf O O O O O Hf O O O Hf Hf Hf O O O Hf O O O O O Hf O O O O O O O Hf O O O O Hf O Hf O O Hf Hf O O O Hf O O O O O Hf O Hf Hf Hf Hf O Hf O O O Hf O Hf O O O La O La O La O La", "tags": "1010001011010010111101101000001110001111111110101111000010000010000101112211222121112211111212222121121221212212111112122111222222211112111222211111111111", "positions_angstrom": [[8.864, 9.094, 10.032], [10.096, 2.97, 6.128], [9.855, 10.328, 10.432], [10.276, 7.886, 8.251], [8.275, 9.634, 7.607], [0.673, 5.413, 7.369], [8.82, 5.758, 10.077], [6.567, 9.819, 5.462], [1.408, 6.461, 9.815], [2.128, 3.393, 13.774], [7.968, 6.648, 6.476], [10.174, 3.349, 11.205], [10.433, 0.871, 7.672], [6.603, 4.826, 8.468], [6.743, 6.898, 12.038], [10.237, 1.318, 6.117], [4.234, 1.895, 13.091], [0.876, 8.788, 13.907], [8.544, 5.621, 14.441], [3.961, 6.036, 12.91], [8.426, 7.992, 5.621], [4.001, 0.776, 10.709], [3.994, 0.496, 12.322], [3.906, 7.888, 8.026], [3.266, 6.25, 11.476], [9.047, 0.356, 5.493], [1.273, 0.52, 8.503], [5.052, 3.951, 6.647], [8.095, 9.594, 5.994], [8.754, 8.41, 8.559], [7.698, 3.441, 10.297], [2.595, 7.374, 10.549], [3.377, 2.084, 9.951], [2.573, 0.771, 5.963], [4.541, 2.48, 7.098], [5.128, 10.182, 6.128], [1.714, 8.327, 11.496], [1.264, 9.485, 12.543], [6.742, 9.69, 12.746], [6.861, 8.471, 11.641], [7.39, 5.015, 9.883], [5.35, 6.898, 12.962], [3.347, 3.225, 12.759], [3.112, 3.191, 11.118], [4.349, 4.485, 13.07], [2.347, 10.496, 7.399], [7.584, 0.521, 12.506], [4.578, 6.407, 7.878], [9.227, 2.922, 9.98], [-0.0, 2.114, 16.97], [6.366, 5.865, 10.841], [9.239, 1.269, 10.042], [7.896, 7.128, 8.046], [5.435, 1.147, 6.81], [3.135, 2.264, 6.302], [9.962, 4.317, 7.09], [5.102, 9.943, 12.814], [4.354, 2.448, 8.704], [2.32, 7.533, 7.788], [6.473, 6.124, 6.119], [8.878, 5.3, 6.366], [1.109, 0.936, 5.282], [3.729, 8.162, 9.656], [0.96, 6.769, 8.263], [9.624, 3.639, 8.536], [4.681, 8.892, 7.013], [5.628, 5.337, 7.27], [1.926, 1.781, 9.275], [3.78, 10.468, 5.204], [3.032, 6.572, 14.117], [2.492, 10.51, 12.706], [0.756, 10.015, 9.629], [5.675, 5.72, 20.578], [6.93, 2.218, 22.159], [6.776, 4.038, 16.044], [8.721, 1.107, 16.991], [8.398, 5.722, 20.764], [5.676, 2.218, 20.577], [5.638, 0.469, 22.534], [1.487, 7.445, 15.343], [5.636, 7.475, 22.533], [3.032, 1.989, 17.52], [5.273, 9.148, 17.126], [6.867, 5.274, 14.522], [0.383, 3.97, 22.526], [9.514, 7.47, 21.052], [5.178, 2.874, 16.416], [1.67, 7.748, 18.547], [1.729, 10.364, 18.282], [8.85, 8.67, 15.383], [8.358, 6.132, 17.814], [6.932, 9.217, 22.159], [8.706, 5.099, 16.075], [3.15, 2.221, 20.773], [5.678, 9.215, 20.576], [9.513, 3.97, 21.051], [0.384, 0.47, 22.526], [10.403, 10.271, 11.986], [8.4, 9.219, 20.765], [6.962, 4.676, 17.981], [0.13, 8.511, 16.459], [4.262, 7.473, 21.064], [2.999, 8.406, 16.166], [8.079, 7.468, 22.582], [2.825, 3.97, 22.586], [4.509, 3.966, 18.961], [5.637, 3.972, 22.534], [1.407, 5.778, 16.494], [8.077, 3.97, 22.578], [1.675, 9.219, 22.159], [9.644, 7.362, 18.915], [0.383, 7.47, 22.526], [4.451, 0.19, 18.969], [1.756, 3.928, 18.512], [5.314, 5.807, 18.49], [9.283, 4.363, 13.647], [1.191, 1.91, 18.461], [0.426, 5.714, 20.57], [4.83, 5.626, 16.552], [1.676, 5.718, 22.158], [6.932, 5.72, 22.159], [7.618, 7.374, 16.208], [6.839, 7.299, 18.646], [9.187, 0.222, 15.23], [9.513, 0.471, 21.053], [3.148, 9.223, 20.773], [2.824, 0.471, 22.588], [3.148, 5.722, 20.772], [0.423, 2.218, 20.571], [8.079, 0.469, 22.581], [4.264, 0.471, 21.064], [6.842, 1.02, 18.048], [0.07, 9.134, 18.384], [3.26, 9.021, 18.062], [6.549, 9.44, 18.51], [4.264, 3.973, 21.062], [9.661, 4.737, 18.634], [4.951, 2.075, 18.229], [8.409, 9.522, 17.43], [0.425, 9.215, 20.571], [8.396, 2.219, 20.765], [1.677, 2.22, 22.158], [2.822, 7.47, 22.586], [0.92, 5.676, 18.507], [7.144, 8.989, 14.175], [8.096, 6.446, 12.787], [4.225, 7.452, 18.983], [5.358, 7.627, 15.348], [9.703, 6.885, 14.551], [10.216, 5.538, 11.832], [7.888, 2.442, 15.662], [9.06, 1.948, 13.556], [9.8, 0.554, 18.917], [2.896, 3.881, 16.079]]}, "run_times": ["melt and quench of 2 cells with the learned potential PET-MAD, 64 runs (154 atoms): 1,943 to 4,357 s each on 4 vCPUs (AMD EPYC, Intel Xeon).", "r²SCAN relaxation, 128 runs (154 atoms): 103 to 865 s each on 16 vCPUs (AMD EPYC, Intel Xeon).", "HSE06 single point, 4 runs (154 atoms): 361 to 417 s each on 16 vCPUs (AMD EPYC)."]}